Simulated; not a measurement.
{"formula": "Mg2NiO4", "space_group": "Imma", "property": "Bader charges", "method": {"name": "r²SCAN+U (U = 2.4 eV on Ni), with Bader's analysis of the density", "program": "our DFT code", "known_error": "In our tests on over 100 crystals, our DFT code's and VASP's mean charges of an element differed by 0.01 e in the median, and by about 0.3 e at most, in perchlorates, where our DFT code's match a calculation with all the electrons."}, "notes": ["Sites are numbered by element in the order of the structure's list, and are given only where an element's atoms differ by 0.05 e or more.", "A Bader charge is not an oxidation state: in a salt it's usually smaller, and in an alloy it also counts how the atoms share the space.", "Our own script averages the atoms' charges, and gives any maximum of the density on a bond between two like atoms of a non-metal or metalloid to those atoms.", "The remaining notes are on the crystal's structure and ground state.", "In a compound of low-spin Fe, Co or Ni without moments, the gap in r²SCAN+U can be too wide as well as too narrow."], "values": {"mean_charges_e": {"Mg": 1.75, "Ni": 1.56, "O": -1.26}, "charges_of_unlike_sites_e": {"O1": -1.14, "O2": -1.38}, "mean_basin_volumes_Å3": {"Mg": 4.8, "Ni": 6.8, "O": 13.4}}, "structure": {"cell": {"a": 5.778, "b": 5.806, "c": 8.367}, "sites": [["Mg", "4a", 0, 0, 0], ["Mg", "4e", 0, 0.25, 0.6069], ["Ni", "4c", 0.25, 0.25, 0.25], ["O", "8h", 0, 0.0339, 0.2494], ["O", "8i", 0.2349, 0.25, 0.0271]], "relaxed_in": "r²SCAN+U (U = 2.4 eV on Ni)", "starting_structure": "a guess, made by putting other elements into another crystal's structure, and relaxing or resizing it with learned potentials"}, "ground_state": {"method": "r²SCAN+U", "program": "our DFT code", "energy_above_hull_meV_per_atom": 95, "magnetic_order": "none"}, "run_times": {"this_property": ["Our DFT code, r²SCAN+U single point with Bader charges (14 atoms, 300 k-points): 25 s on 4 vCPUs (AMD EPYC)."]}}